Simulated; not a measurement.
{"formula": "CsNa(BF4)2", "space_group": "R-3", "property": "electric field gradients and quadrupole couplings", "method": {"name": "r²SCAN", "program": "dft", "known_error": "In our tests on 74 crystals, 83 quadrupole couplings of various elements lay typically 10% from the measured ones, and within 25% four times in five, though small ones can be far off."}, "notes": ["The gradients are for atoms at rest. Vzz is the tensor's principal value of largest size. A coupling is the size of eQVzz/h, for the isotope's tabulated quadrupole moment Q (Stone, IAEA, INDC(NDS)-0833, 2021). A site's number counts its element's sites in the structure's order.", "The remaining notes are on the crystal's structure and ground state.", "The gap of a halide in r²SCAN is typically 25 to 35% too narrow, by our tests."], "structure": {"cell": {"a": 5.218, "c": 23.284}, "sites": [["Cs", "3a", 0, 0, 0], ["Na", "3b", 0, 0, 0.5], ["B", "6c", 0, 0, 0.2425], ["F", "6c", 0, 0, 0.3031], ["F", "18f", 0.0317, 0.2686, 0.2234]], "relaxed_in": "r²SCAN", "starting_structure": "a calculated one, made by putting other elements into a structure from the Materials Project or the Crystallography Open Database and relaxing it with the learned potential PET-OMat"}, "values": {"sites": {"Cs": {"Vzz_1e21_V_per_m2": 4.94, "asymmetry": 0.0, "isotope": "133Cs", "quadrupole_coupling_size_MHz": 0.41, "highest_NQR_line_MHz": 0.088}, "Na": {"Vzz_1e21_V_per_m2": 0.096, "asymmetry": 0.0, "isotope": "23Na", "quadrupole_coupling_size_MHz": 0.241, "highest_NQR_line_MHz": 0.121}, "B": {"Vzz_1e21_V_per_m2": 0.06, "asymmetry": 0.0, "Vzz_axis": "along c (towards a neighbouring F)", "isotope": "11B", "quadrupole_coupling_size_MHz": 0.059, "highest_NQR_line_MHz": 0.029}, "F1": {"Vzz_1e21_V_per_m2": 14.0, "asymmetry": 0.0}, "F2": {"Vzz_1e21_V_per_m2": 14.6, "asymmetry": 0.07}}}, "ground_state": {"method": "r²SCAN", "program": "dft", "energy_above_hull_meV_per_atom": 5, "magnetic_order": "none"}, "notes_on_the_results": {"notes": ["By Löwdin's projections, B's p orbital along the axis of Vzz holds 0.51 electrons, and the two across it 0.52 each on average. These counts move charge from anions to cations, so they compare only between sites with like neighbours, and to about 0.03 electron. In our tests an imbalance of under 0.2 electron followed the gradient poorly."]}, "run_times": {"this_property": ["r²SCAN single point with electric field gradients (12 atoms, 196 k-points): 11 s on 4 vCPUs (Intel Xeon).", "r²SCAN single point (12 atoms, 196 k-points): 16 s on 4 vCPUs (Intel Xeon).", "Together these used 1.8 vCPU-minutes."]}}